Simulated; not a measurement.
{"formula": "Ti6CoPd5", "space_group": "C2/m", "property": "magnetic ground state among collinear orders", "method": {"name": "r²SCAN", "program": "dft", "known_error": "On metals of V to Ni other than oxides and halides in our tests, it told rightly whether a magnet has a net moment or is an antiferromagnet in 82 of 96, made strong magnets' net moments 14% too large on average, and gave moments to 13 of 22 that have no magnetic order. Its competing phases and elements may have used any of our builds. Put on one zero, their energies agreed within 0.13 meV per atom in nine of ten, but about one magnetic run in fifty ended in another state."}, "notes": ["The moments are spins alone, and a site's is that within a sphere whose radius is about 0.4 of its atom's shortest bond.", "A label such as Ti1 counts that element's sites, in the structure's order.", "r²SCAN puts the magnetic metals Cr, Fe and Co too low in energy beside many of their compounds, so one that has been made can seem unstable, most of all where that element is among its competing phases.", "Plain r²SCAN's moments in the antiferromagnetic metals that we tested were about right where the measured ones are large, but 1 to 2 μB too high where those are about 2 μB or less. Plain r²SCAN also gives moments, small or large, to many metals that have no magnetic order."], "caution": "Some of these results are doubtful; see the notes after them.", "values": {"magnetic_order": "antiferromagnetic", "kind_of_order_is_decided_in_this_method": false, "net_moment_μB_per_formula_unit": 0.0, "site_moments_μB": {"Ti1": [0.8, -0.8], "Ti2": [0.49, -0.49], "Co": [1.49, -1.49], "Pd3": [0.04, -0.04]}, "list_of_orders": [{"order": "spins opposed in all of the Co–Ti1 pairs at 2.69 Å, none of the Ti1–Ti1 pairs at 3.03 Å and none at 6.87 Å", "energy_meV_per_magnetic_atom": -52}, {"order": "the ground state's order (spins opposed in all of the Co–Ti1 pairs at 2.69 Å, none of the Ti1–Ti1 pairs at 3.03 Å and all at 6.87 Å)", "energy_meV_per_magnetic_atom": -51}, {"order": "spins opposed in half of the Co–Ti1 pairs at 2.69 Å, none of the Ti1–Ti1 pairs at 3.03 Å and all at 6.87 Å", "energy_meV_per_magnetic_atom": -37}, {"order": "parallel spins", "energy_meV_per_magnetic_atom": 0}]}, "structure": {"cell": {"a": 13.801, "b": 5.797, "c": 4.623, "beta": 99.18}, "sites": [["Ti", "4g", 0, 0.2386, 0], ["Ti", "8j", 0.1552, 0.2412, 0.6981], ["Co", "2c", 0, 0, 0.5], ["Pd", "2d", 0, 0.5, 0.5], ["Pd", "4i", 0.1805, 0, 0.2218], ["Pd", "4i", 0.3253, 0, 0.7847]], "relaxed_in": "r²SCAN", "starting_structure": "a calculated one from the Alexandria database"}, "ground_state": {"method": "r²SCAN", "program": "dft", "energy_above_hull_meV_per_atom": 47}, "notes_on_the_results": {"notes": ["By their coarse meshes of k-points, the list's energies can be several meV off.", "The magnetic order is undecided, since the lowest states are too close to rank with confidence. One of them has a net moment of 3.4 μB per formula unit, and the values are for another. Spins are opposed in all of the Co–Ti1 pairs at 2.69 Å and in none of the Ti1–Ti1 pairs at 2.77 Å. The spins form alternating (1 0 −1) layers, 2.3 Å apart.", "This is the lowest state found from 15 collinear starts. The list's distances and energies, per magnetic atom, are from rougher runs with fewer k-points, on the structure relaxed from parallel spins. With the two compared states relaxed and with the full k-points, this state lies 52 meV per magnetic atom below parallel spins. The order that is lowest in the list ends 1.3 meV per magnetic atom above this one. The list leaves out further states, from −35 up. The atoms that count as magnetic here are 1/3 of the Ti and all of the Co."]}}